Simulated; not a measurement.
{"formula": "LaTiPt2Zn", "space_group": "I-4m2", "property": "magnetic ordering temperature, exchange couplings and magnons", "method": {"name": "r²SCAN linear response, with a classical Monte Carlo", "program": "The DFT code and UppASD 6.0.2"}, "notes": ["The spins are turned slightly, with all the electrons free to relax, and the energy is mapped on E = −Σ J e·e over pairs of unit vectors, so a positive J favours parallel spins.", "The Curie–Weiss temperature is much rougher than an ordering temperature, and can have the wrong sign where couplings compete.", "A coupling's neighbours are the number of such pairs that an atom of its first site has, on average.", "The values leave out spin–orbit coupling."], "caution": "Some of these results are doubtful; see the notes after them.", "structure": {"cell": {"a": 4.067, "c": 11.988}, "sites": [["La", "2a", 0, 0, 0], ["Ti", "2c", 0, 0.5, 0.25], ["Pt", "4e", 0, 0, 0.3853], ["Zn", "2d", 0, 0.5, 0.75]], "relaxed_in": "r²SCAN", "starting_structure": "a calculated one from the Alexandria database"}, "values": {"curie_temperature_K": 15, "mean_field_temperature_K": 26, "curie_weiss_temperature_K": 26, "model_keeps_the_order": true, "magnon_bandwidth_meV": 59, "mean_spins_with_what_they_induce_μB": {"Ti": 0.52}, "chief_couplings": [{"pair": "Ti–Ti", "distance_Å": 4.07, "neighbours": 4, "J_meV": -0.76}, {"pair": "Ti–Ti", "distance_Å": 5.75, "neighbours": 4, "J_meV": 1.14}, {"pair": "Ti–Ti", "distance_Å": 6.65, "neighbours": 8, "J_meV": 0.84}, {"pair": "Ti–Ti", "distance_Å": 8.13, "neighbours": 4, "J_meV": -0.28}, {"pair": "Ti–Ti", "distance_Å": 8.79, "neighbours": 16, "J_meV": 0.08}, {"pair": "Ti–Ti", "distance_Å": 9.1, "neighbours": 8, "J_meV": -0.1}, {"pair": "Ti–Ti", "distance_Å": 11.5, "neighbours": 4, "J_meV": -0.26}]}, "ground_state": {"method": "r²SCAN", "program": "dft", "energy_above_hull_meV_per_atom": 52, "magnetic_order": "ferromagnetic"}, "notes_on_the_results": {"notes": ["In this calculation it is a metal.", "All of one atom's couplings add up to: Ti +6.64 meV. The model fades them out between 12 and 24 Å, and each sum is of the faded ones, though the chief couplings are given whole.", "In the model this order is stable against every small turn, so no spiral, canting or other order lies lower.", "Moments this small change their size as they turn, which the model leaves out, so the temperatures may be wrong by a factor of two or more. Couplings that oppose this order cancel 54% of those that favour it. The Monte Carlo's figure is sensitive to errors in that share.", "The magnons are from linear spin-wave theory without anisotropy, and the stiffness D of ħω = Dq² is 107 meV Å², the geometric mean of three principal values that run from 53 to 440. That is an exchange stiffness A of 0.23 pJ/m. But the long waves depend too much on distant couplings for that to be given as a value. The higher magnons would be broadened by the electrons' spin flips. The model holds these small moments at a fixed size, so its magnons may be far off.", "The response is on a k-mesh of 864 points, with a smearing of 0.1 eV.", "A metal's distant couplings converge slowly. In our test on 142 metals of up to 16 atoms, by the force theorem, a k-mesh 1.5 times as fine, with the couplings faded out by 36 Å, changed the mean-field temperature by a median 1%. It changed those stiffnesses and magnon speeds that we would give as values by a median 3%, and one in ten by over 14%, and it reversed the order's stability against small turns in 9 of the metals.", "The remaining notes are on the crystal's structure and ground state.", "DFT often gives a metal weak moments that the real one lacks, so this one's may not be real."]}, "run_times": {"this_property": ["r²SCAN single point (5 atoms, 147 k-points, spin-polarised, light settings): 7 s on 4 vCPUs (AMD EPYC).", "r²SCAN single point with exchange couplings (5 atoms, 864 k-points, spin-polarised): 9.0 min on 8 vCPUs (Intel Xeon).", "UppASD, classical Heisenberg Monte Carlo temperature scan with the model's ground state and spin waves (1 spin and 308 couplings per cell, supercells of some thousands of spins): 4.5 min on 2 vCPUs (AMD EPYC).", "Together these used 82 vCPU-minutes."]}}